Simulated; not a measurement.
{"formula": "MgFeSnO4", "space_group": "Imma", "property": "lattice thermal conductivity", "of": {"temperature_K": 300}, "method": {"name": "harmonic phonons by finite displacements in r²SCAN+U", "program": "Our DFT code for the forces and phonopy 4.13 for the interpolation, with our own scripts for the force constants and sums", "known_error": "In our tests of r²SCAN, 11 of 136 crystals with a measured structure had an imaginary mode, and in 7 crystals whose lowest mode was at 20i to 73i cm⁻¹, VASP's lay within 9 cm⁻¹ of it."}, "notes": ["Wavevectors q are in the reciprocal axes of the conventional cell.", "The values leave out spin–orbit coupling.", "The remaining notes are on the crystal's structure and ground state.", "In our tests on oxides, the gap in r²SCAN with a U missed measured ones by 0.5 eV on average, and was about as often too wide as too narrow.", "r²SCAN+U can choose the wrong magnetic order, or give one to a crystal that really has none."], "caution": "The crystal's structure or ground state is in some doubt; see the notes after the results.", "structure": {"cell": {"a": 6.016, "b": 6.254, "c": 8.827}, "sites": [["Mg", "4e", 0, 0.25, 0.6385], ["Fe", "4c", 0.25, 0.25, 0.25], ["Sn", "4a", 0, 0, 0], ["O", "8h", 0, 0.011, 0.2311], ["O", "8i", 0.2334, 0.25, 0.9997]], "relaxed_in": "r²SCAN+U (U = 2.5 eV on Fe)", "starting_structure": "a calculated one from the Alexandria database"}, "values": {"conductivity_W_per_m_K": null}, "ground_state": {"method": "r²SCAN+U", "program": "our DFT code", "energy_above_hull_meV_per_atom": 20, "magnetic_order": "antiferromagnetic"}, "notes_on_the_results": {"notes": ["No conductivity was calculated, since the Boltzmann equation needs every phonon to be real.", "There are imaginary modes at 4 of the 5 wavevectors that were calculated. The lowest calculated mode is 273i cm⁻¹ at the zone-boundary point q = (0, 0, 1). It has 99% of its kinetic energy on O, and moves the atoms mostly along a. O moves furthest. So the crystal, as calculated, would distort at 0 K.", "The remaining notes are on the crystal's structure and ground state.", "The lowest calculated mixture of competing phases rests on the fitted energy of Fe, with which that metal's compounds are usually off by 0.1 eV for each of its atoms, and seldom by over 0.3. Alloys and other metal-rich compounds of Fe are left out in r²SCAN+U, and one of them might lower the mixture."]}, "run_times": {"this_property": ["Our DFT code, r²SCAN+U single point, 65 runs (spin-polarised): from 26 s (28 atoms, 96 k-points) to 4.0 min (56 atoms, 48 k-points) on 16 vCPUs (AMD EPYC), summing to 2.3 h.", "Our DFT code, PBEsol+U single point, 2 runs (28 atoms, 36 k-points, spin-polarised): 16 to 19 s each on 4 vCPUs (AMD EPYC).", "Our DFT code, PBEsol+U single point, 2 runs (28 atoms, spin-polarised): 14 s (120 k-points) and 24 s (192 k-points) on 16 vCPUs (AMD EPYC).", "Our DFT code, PBEsol+U search for the lowest filling of the orbitals (28 atoms, 8 k-points, spin-polarised, light settings): 58 s on 4 vCPUs (AMD EPYC).", "Our DFT code, PBEsol+U relaxation (28 atoms, 72 k-points, spin-polarised, 5 steps): 20 s on 16 vCPUs (AMD EPYC).", "Our DFT code, PBEsol+U single point with band energies, 2 runs (28 atoms, 120 k-points, spin-polarised): 15 s (bands at 15 k-points) and 41 s (bands at 103 k-points) on 16 vCPUs (AMD EPYC).", "Our DFT code, PBEsol+U DFPT permittivity and Born charges with their ground state (28 atoms, 72 k-points, further k-points of its own for the field's response, spin-polarised): 3.1 min on 16 vCPUs (AMD EPYC).", "phonopy, phonon spectrum and thermal properties from given force constants (14 atoms): 5 s on 4 vCPUs (AMD EPYC).", "phonopy, phonon density of states from given force constants (14 atoms): 5 s on 4 vCPUs (AMD EPYC).", "Together these used 39 vCPU-hours."]}}